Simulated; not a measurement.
{"formula": "KCuF3", "space_group": "I4/mcm", "property": "relaxed structure and ground state", "method": {"name": "B3LYP", "program": "dft", "in_general": "The crystal is relaxed with density functional theory in a plane-wave PAW code, using B3LYP, a hybrid functional that was fitted to molecules, with a fifth of exact exchange, with spin. DFT starts from a learned potential's guess (PET-MAD or PET-OMat) where that lies near the starting structure, and from the starting structure too where the guess goes far. A few collinear magnetic orders are tried wherever a moment survives, and the relaxation keeps the starting symmetry unless such an order lowers it. All this is at 0 K, for perfectly ordered crystals, without zero-point energy, spin–orbit coupling, a Hubbard U or long-range dispersion forces. Here r²SCAN relaxes each crystal first and searches its magnetic orders. B3LYP then relaxes it again on a coarser k-mesh, and its energy is corrected to the usual mesh by the change that r²SCAN shows between the two. In HSE06, where we tested it, that leaves an error of about 2 meV per atom in an insulator, and up to 20 in a metal. Where both functionals give a crystal no moments and a gap of over 0.15 eV, and r²SCAN shows that the coarser mesh displaces its structure, that is corrected in the same way."}, "structure": {"cell": {"a": 6.003, "c": 7.879}, "sites": [["K", "4a", 0, 0, 0.25], ["Cu", "4d", 0, 0.5, 0], ["F", "4b", 0, 0.5, 0.25], ["F", "8h", 0.2223, 0.7223, 0]], "relaxed_in": "B3LYP", "starting_structure": "a measured one from the Crystallography Open Database", "before_relaxation": {"space_group": "I4/mcm", "cell": {"a": 5.86, "c": 7.853}, "sites": [["K", "4a", 0, 0, 0.25], ["Cu", "4d", 0, 0.5, 0], ["F", "4b", 0, 0.5, 0.25], ["F", "8h", 0.223, 0.723, 0]]}}, "values": {"volume_Å3_per_atom": 14.2, "density_g_per_cm3": 3.73, "formation_energy_eV_per_atom": -2.412, "band_gap_eV": 4.34, "least_direct_gap_eV": 4.37, "magnetic_order": "antiferromagnetic", "net_spin_moment_μB_per_formula_unit": 0.0, "largest_atomic_spin_moment_μB": 0.79}, "measured": ["Measured at an unlisted temperature: a = 5.860 Å and c = 7.853 Å (Physics and Chemistry of Minerals 23, 141, 1996; COD 9006349). The relaxed volume is 5.3% larger. In the measured cell, the relaxed fractional coordinates put every atom within 0.01 Å of its measured place."], "notes_on_the_results": {"notes": ["Relaxed KCuF₃: space group I4/mcm, 10 atoms in the primitive cell, 14.20 Å³ per atom, 3.73 g/cm³", "Neighbours: K has 12 F (8 at 2.91 and 4 at 3.00 Å) [KF₁₂ cuboctahedron]. Cu has 6 F (2 at 1.89, 2 at 1.97 and 2 at 2.36 Å) [CuF₆ octahedron, uneven bonds]. F1 has 2 Cu at 1.97 Å (180° apart) and 4 K at 3.00 Å. F2 has 2 Cu at 1.89 and 2.36 Å (180° apart) and 4 K at 2.91 Å. The shortest K–Cu distance is 3.59 Å, K–K 3.94 Å and Cu–Cu 3.94 Å.", "Formation energy: −2.412 eV per atom, from bcc K (space group Im-3m), fcc Cu (space group Fm-3m) and F₂ molecules.", "Magnetism: antiferromagnetic, with no net moment. Spins are opposed in all of the Cu–Cu pairs at 3.94 Å and in none at 4.24 Å. The spins form alternating (001) layers, 3.9 Å apart. The pairs that F bridges at over 140° are Cu–F–Cu at 3.94 Å (180°), all opposed; and Cu–F–Cu at 4.24 Å (180°), all parallel. The moments within atomic spheres, whose radii are about 0.4 of each atom's shortest bond and so grow with it, are Cu ±0.79, F2 ±0.05 μB. r²SCAN searched the magnetic orders from eight collinear starts, and its best with opposed spins was then relaxed in B3LYP, as were parallel spins. In B3LYP it lies 34 meV per Cu below them. In r²SCAN itself, the best order with opposed spins lies 52 meV per Cu below parallel spins.", "r²SCAN had relaxed the crystal to 13.27 Å³ per atom.", "Band gap (B3LYP): 4.34 eV, indirect. The least direct gap is 4.37 eV. That is in the zone of the magnetic cell, which is twice as large as the crystal's primitive cell and folds its bands. On this structure r²SCAN's gap is 1.49 eV, and its least direct gap is 1.58 eV."]}, "run_times": {"this_calculation": ["r²SCAN single point, 15 runs: from 6 s (10 atoms, 108 k-points, spin-polarised, light settings) to 17 s (10 atoms, 8×8×8 k-mesh, spin-polarised) on 4 vCPUs, summing to 2.6 min.", "r²SCAN single point, 3 runs (20 atoms, spin-polarised): from 8 s to 12 s (both of those: 150 k-points) on 16 vCPUs (AMD EPYC), summing to 31 s.", "r²SCAN relaxation, 2 runs (spin-polarised): 8 s (20 atoms, 36 k-points, 6 steps) and 12 s (10 atoms, 7×7×7 k-mesh, 8 steps) on 16 vCPUs (AMD EPYC).", "B3LYP single point, 2 runs (spin-polarised): 28 s (10 atoms, 4×4×4 k-mesh) and 30 s (20 atoms, 32 k-points) on 16 vCPUs (Intel Xeon).", "PBEsol+U single point, 4 runs (spin-polarised): from 5 s (10 atoms, 16 k-points) to 7 s (20 atoms, 8 k-points) on 4 vCPUs (Intel Xeon), summing to 24 s.", "PBEsol+U search for the lowest filling of the orbitals, 2 runs (spin-polarised, light settings): 4 s (10 atoms, 16 k-points) and 9 s (20 atoms, 8 k-points) on 4 vCPUs (Intel Xeon).", "B3LYP single point, 2 runs (spin-polarised): 54 s (10 atoms, 4×4×4 k-mesh) and 2.2 min (20 atoms, 32 k-points) on 16 vCPUs (Intel Xeon).", "B3LYP relaxation, 2 runs (spin-polarised): 70 s (10 atoms, 4×4×4 k-mesh, 8 steps) and 99 s (20 atoms, 32 k-points, 7 steps) on 16 vCPUs (AMD EPYC).", "r²SCAN single point with band energies, 3 runs (20 atoms, 150 k-points, spin-polarised): from 9 s (bands at 34 k-points) to 17 s (bands at 13 k-points) on 16 vCPUs (AMD EPYC), summing to 38 s.", "B3LYP single point with band energies (20 atoms, 32 k-points, bands at 2 k-points, spin-polarised): 52 s on 16 vCPUs (AMD EPYC).", "Together these used 2.7 vCPU-hours."]}}